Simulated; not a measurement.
{"formula": "GaVO3", "space_group": "Pnma", "property": "magnetic ground state among collinear orders", "method": {"name": "r²SCAN+U (U = 1 eV on V)", "program": "dft", "known_error": "On oxides and halides with a U in our tests, it told rightly whether a magnet has a net moment or is an antiferromagnet in 158 of 184, missed measured ordered moments by 0.3 μB on average, and gave an order to 10 of 11 that really have none. Its competing phases and elements may have used any of our builds. Put on one zero, their energies agreed within 0.13 meV per atom in nine of ten, but about one magnetic run in fifty ended in another state."}, "notes": ["The moments are spins alone, and a site's is that within a sphere whose radius is about 0.4 of its atom's shortest bond.", "In our tests on oxides, the gap in r²SCAN with a U missed measured ones by 0.5 eV on average, and was about as often too wide as too narrow."], "caution": "Some of these results are doubtful; see the notes after them.", "structure": {"cell": {"a": 5.067, "b": 7.767, "c": 5.053}, "sites": [["Ga", "4c", 0.0117, 0.25, 0.4839], ["V", "4a", 0, 0, 0], ["O", "4c", 0.3758, 0.25, 0.3719], ["O", "8d", 0.1701, 0.5742, 0.3421]], "relaxed_in": "r²SCAN+U (U = 1 eV on V)", "starting_structure": "a calculated one from the Alexandria database"}, "values": {"magnetic_order": "ferromagnetic", "kind_of_order_is_decided_in_this_method": true, "net_moment_μB_per_formula_unit": 2.0, "magnetisation_T": 0.47, "site_moments_μB": {"V": 1.53}, "list_of_orders": [{"order": "parallel spins", "energy_meV_per_magnetic_atom": 0}, {"order": "spins opposed in none of the V–V pairs at 3.58 Å, half at 3.88 Å and none at 5.06 Å", "energy_meV_per_magnetic_atom": 1.2}, {"order": "spins opposed in none of the V–V pairs at 3.58 Å, all at 3.88 Å and none at 5.06 Å", "energy_meV_per_magnetic_atom": 2.2}, {"order": "spins opposed in half of the V–V pairs at 3.58 Å, half at 3.88 Å and half at 5.06 Å", "energy_meV_per_magnetic_atom": 19.6}, {"order": "spins opposed in all of the V–V pairs at 3.58 Å, all at 3.88 Å and none at 5.06 Å", "energy_meV_per_magnetic_atom": 40}]}, "ground_state": {"method": "r²SCAN+U", "program": "dft", "energy_above_hull_meV_per_atom": 109}, "notes_on_the_results": {"notes": ["By their coarse meshes of k-points, the list's energies can be several meV off.", "The crystal lies 109 meV per atom above another structure of this formula, one from our own calculations in space group C2/c.", "This is the lowest state found from 18 collinear starts. The list's distances and energies, per V, are from rougher runs with fewer k-points, on the structure relaxed from parallel spins. With the full k-points, and relaxed only where that promised a gain, the best other state of short period (spins opposed in none of the pairs at 3.58 Å, all at 3.88 Å and none at 5.06 Å) lies 2.2 meV per V higher. An order that turns over less often, as with two layers up and two down, or unevenly, as with one spin in four, lies closer to parallel spins, at +1.2 meV per V with the full k-points, but isn't counted as the best other state. The list leaves out further states, from +20 up.", "The electrons with a U may settle in several states, and this is the lowest that a search found in this cell."]}}